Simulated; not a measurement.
{"material": "amorphous Sn₃₁Ge₂₈In₂₂Ga₁₉ oxide", "nominal_atomic_percent": {"Ga": 6.8, "Ge": 10.02, "In": 7.87, "O": 64.22, "Sn": 11.09}, "how_its_cells_were_made": "The learned potential PET-MAD-S 1.6 cooled 6 melts of about 100 atoms (starting temperature 3400 to 3900 K) at 74 to 86 K/ps, with its pressure corrected to DFT's, to 45% of their starting temperature, and then to 300 K in a few ps. VASP, in r²SCAN+rVV10 without spin, then relaxed each glass's atoms and volume at 0 K. Springs kept the hot anions from pairing. So fast a quench leaves more disorder than a real glass has, and the composition may really crystallise or unmix.", "cell": "Number 3 of 6. One cell's values scatter about the glass's.", "atoms_in_the_cell": {"Ga": 7, "Ge": 10, "In": 9, "O": 66, "Sn": 11}, "structure": {"method": "A learned potential's quench, last relaxed in r²SCAN+rVV10 by our DFT code.", "cubic_cell_side_angstrom": 10.989, "positions_angstrom": {"Ga": [[0.09, 1.58, 1.72], [8.02, 8.88, 10.46], [5.11, 5.49, 6.47], [4.14, 0.62, 7.62], [5.67, 10.89, 3.69], [7.34, 4.11, 8.16], [0.76, 6.81, 1.53]], "Ge": [[1.05, 9.55, 10.73], [9.51, 6.51, 8.29], [8.68, 0.28, 2.93], [4.39, 9.43, 10.68], [8.56, 7.25, 2.06], [5.31, 1.06, 10.68], [4.6, 8.38, 7.6], [7.85, 2.38, 10.63], [1.98, 2.12, 7.32], [1.63, 3.85, 0.79]], "In": [[9.47, 4.2, 2.04], [4.01, 7.98, 3.33], [7.03, 8.17, 5.3], [3.4, 4.97, 3.4], [0.87, 6.72, 5.29], [10.84, 3.91, 9.35], [2.91, 0.3, 1.82], [5.44, 6.88, 0.47], [6.25, 4.49, 2.05]], "O": [[0.34, 1.36, 5.7], [0.69, 9.51, 5.34], [3.31, 1.44, 6.06], [8.4, 7.24, 3.84], [4.55, 4.28, 5.27], [3.53, 2.48, 8.27], [0.96, 0.28, 2.63], [7.83, 3.61, 0.87], [4.69, 3.39, 2.73], [2.66, 10.22, 10.91], [7.28, 6.3, 1.32], [6.17, 8.67, 10.46], [9.51, 6.72, 6.54], [8.81, 7.74, 9.23], [2.74, 6.63, 4.39], [1.11, 8.76, 9.16], [5.49, 9.15, 4.32], [10.6, 4.97, 4.86], [1.73, 5.11, 2.01], [6.86, 6.17, 5.83], [2.68, 9.45, 3.02], [4.95, 6.24, 2.64], [6.07, 0.78, 7.09], [10.63, 10.27, 7.54], [5.65, 4.72, 8.05], [4.5, 7.19, 6.38], [10.85, 3.79, 0.47], [9.43, 2.22, 9.92], [1.75, 6.81, 10.99], [8.24, 9.75, 6.0], [6.88, 2.7, 9.2], [4.42, 2.49, 10.8], [9.3, 1.15, 1.57], [1.64, 7.57, 7.06], [6.98, 0.98, 0.18], [1.48, 3.66, 6.55], [4.08, 0.71, 3.43], [8.86, 4.9, 8.78], [9.77, 10.05, 3.66], [2.35, 3.15, 3.91], [8.78, 1.2, 4.53], [1.8, 2.13, 1.14], [7.96, 3.73, 6.39], [6.07, 1.61, 4.56], [4.91, 10.89, 9.33], [5.15, 4.96, 10.95], [0.48, 8.76, 1.2], [9.93, 6.2, 1.57], [2.11, 4.1, 10.14], [3.71, 9.76, 6.95], [8.74, 1.0, 7.24], [3.89, 8.23, 9.24], [0.04, 10.98, 10.6], [8.41, 10.42, 9.42], [3.34, 5.6, 8.4], [2.14, 0.38, 7.98], [7.13, 10.62, 2.69], [4.81, 10.83, 0.89], [0.15, 5.91, 8.74], [8.64, 8.75, 1.19], [6.33, 8.73, 7.5], [4.11, 8.28, 1.03], [0.39, 7.43, 3.36], [0.45, 2.19, 8.42], [7.97, 4.39, 3.5], [10.69, 2.88, 3.05]], "Sn": [[4.16, 2.42, 4.51], [8.58, 5.43, 5.1], [1.97, 6.83, 9.05], [1.58, 9.6, 7.21], [10.18, 0.65, 8.93], [7.45, 1.89, 5.9], [0.6, 3.13, 4.82], [4.11, 4.05, 9.46], [7.39, 10.4, 7.74], [10.02, 10.82, 5.64], [0.71, 9.39, 3.23]]}}, "density": {"method": "The volume that VASP's r²SCAN+rVV10 gave after the learned potential's quench.", "known_error": "It was 4% from the measured density (root mean square) in 45 oxide glasses and dense films.", "g_per_cm3": 5.77}, "thermal_conductivity": {"method": "Calculated by the harmonic theory of Allen and Feldman, in r²SCAN+rVV10 without spin, by our plane-wave PAW DFT code. That relaxed the cell's atoms again at its volume, to 0.003 eV/Å, and found its force constants by perturbation theory, at 500 eV and Γ. They were interpolated to 4×4×4 wavevectors, with the long-ranged forces of the Born charges. A mode's diffusivity sums its couplings to the others by the heat flux, and we gave that sum's delta function a Gaussian's standard deviation of 1 meV, which is four spacings of the lower half of the modes. The modes have Bose–Einstein statistics, and the structure is frozen at every temperature. Anharmonicity, the long free paths of sound waves, any electrons' heat and a film's interfaces are left out.", "known_error": "It usually reads low, and it failed its check on films. For about 55 bulk oxide glasses at room temperature, it gave a median 0.8 of the measured value, and 0.65 to 1.1 for eight in ten. About a quarter of those were measured as diffusivities, which we multiplied by our own heat capacities. For 19 oxide and nitride films the median was 0.8 too, but that range was 0.5 to 1.6, and it predicted the changes between one laboratory's films no better than assuming none. In–Zn and In–Ga–Zn oxides read 0.45 to 0.75, and no oxide of Hf or Zr could be checked. Other temperatures are nearly unchecked, and the cold values can be much lower still, as Si₃N₄'s was at 100 K.", "at_300_k_w_per_m_k": 0.725, "along_x_y_and_z_at_300_k_w_per_m_k": [0.768, 0.76, 0.648], "by_temperature_w_per_m_k": {"100 K": 0.42, "150 K": 0.547, "200 K": 0.629, "250 K": 0.686, "300 K": 0.725, "400 K": 0.775, "500 K": 0.803, "600 K": 0.819}}, "dielectric_response": {"method": "Perturbation theory in r²SCAN+rVV10 by our DFT code, on a shifted 2×2×2 mesh, with the ions' part from the harmonic modes at Γ. One soft mode can dominate that part in a cell.", "known_error": "These weren't themselves checked against measurements. In 356 oxide cells both constants were a median 2% above those of a method in VASP, whose static constant erred by about 25% against measured oxides. That one was 1.6 to 1.8 times too high for five of nine films with much La or Zr, and only 0.4 to 0.6 of the four highest measured constants, those of Nb₂O₅, SrTa₂O₆, LaLuO₃ and a bismuth borate.", "electronic_dielectric_constant": 3.86, "static_dielectric_constant": 13.0, "mean_born_charges_e": {"Ga": 3.07, "Ge": 3.5, "In": 3.28, "O": -1.98, "Sn": 4.07}}, "run_times": ["r²SCAN+rVV10 relaxation, perturbation theory with a field and Allen–Feldman sums in our DFT code (103 atoms): 746 s on 16 vCPUs (AMD EPYC)."]}